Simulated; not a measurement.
{"formula": "IrPtBi4", "space_group": "P2/m", "property": "Mössbauer parameters", "of": {"nucleus": "193Ir"}, "method": {"name": "r²SCAN+rVV10", "program": "dft", "known_error": "These runs use's own PAW data, which differ from the ground state's."}, "notes": ["Spin–orbit coupling is left out, which can move the gradients at and beside Ir, Pt and Bi. In our tests it moved some heavy elements' by next to nothing, and Bi's in Bi₂Se₃ by over half."], "values": {"sites": {"Ir": {"isomer_shift_mm_per_s": 0.18, "quadrupole_splitting_mm_per_s": -1.69, "Vzz_1e21_V_per_m2": -10.8, "asymmetry": 0.31, "Vzz_axis": "at 50° to its shortest bond (to Bi)"}}}, "structure": {"cell": {"a": 5.779, "b": 3.953, "c": 6.794, "beta": 90.29}, "sites": [["Ir", "1a", 0, 0, 0], ["Pt", "1f", 0, 0.5, 0.5], ["Bi", "2m", 0.2699, 0, 0.6716], ["Bi", "2n", 0.2669, 0.5, 0.1615]], "relaxed_in": "r²SCAN+rVV10", "starting_structure": "a calculated one from the Alexandria database"}, "ground_state": {"method": "r²SCAN+rVV10", "program": "dft", "energy_above_hull_meV_per_atom": 110, "magnetic_order": "none"}, "notes_on_the_results": {"notes": ["The parameters are for atoms at rest. Velocities are for the γ ray of 73 keV. The splitting has the sign of eQVzz, for the ground level's tabulated quadrupole moment Q of +751 mb (Stone, IAEA, INDC(NDS)-0833, 2021).", "By Löwdin's projections in the DFT code, Ir's d orbitals hold 8.24 electrons, and dxy + dx²−y² − (dxz + dyz)/2 − dz² is +0.01, with z along the axis of Vzz. These counts move charge from anions to cations, so they compare only between sites with like neighbours, and to about 0.03 electron. A positive imbalance makes Vzz more positive, but uneven p orbitals, which aren't counted, often outweigh it.", "The isomer shift is against Ir metal, from the density at the nucleus by a straight line that is fitted to the measured shifts of 7 sites. So few sites make the known error itself unsure, and five of them are complex ions, which we calculated in salts of our own choice."]}, "run_times": {"this_property": ["r²SCAN+rVV10 single point with electric field gradients (6 atoms, 2,520 k-points): 22 s on 16 vCPUs (Intel Xeon).", "r²SCAN+rVV10 single point with electric field gradients on a coarser k-mesh as a check (6 atoms, 1,176 k-points): 99 s on 4 vCPUs (Intel Xeon).", "r²SCAN+rVV10 single point (6 atoms, 540 k-points): 17 s on 16 vCPUs (AMD EPYC).", "Together these used 17 vCPU-minutes."]}}